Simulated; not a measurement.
{"formula": "Tb2RhSi3", "space_group": "P6_3/mmc", "property": "plasma frequency and Fermi velocity", "method": {"name": "r²SCAN", "program": "Our DFT code and BoltzTraP2 26.3.1", "known_error": "In our tests on 28 metals, its plasma frequencies missed the measured ones by 13% in the median and were mostly too high, most of all in the magnets Fe and FeSn, at 1.7 and 2.6 times the measured."}, "notes": ["BoltzTraP2 interpolated the bands from 270 irreducible k-points. The sums over the Fermi surface are at 300 K, without spin–orbit coupling. The plasma frequency is Drude's, unscreened. All electrons are taken to have one mean free path λ, which isn't calculated. Correlations that make electrons heavier are left out.", "The remaining notes are on the crystal's structure and ground state.", "Tb is calculated as trivalent, with its 4f electrons held in the core, so their moment and levels are left out. Its PAW file is pslibrary's, regenerated with an added f projector that was set by agreement with VASP."], "structure": {"cell": {"a": 8.147, "c": 7.971}, "sites": [["Tb", "2b", 0, 0, 0.25], ["Tb", "6h", 0.493, 0.986, 0.25], ["Rh", "4f", "1/3", "2/3", 0.5284], ["Si", "12k", 0.1671, 0.3342, 0.0003]], "relaxed_in": "r²SCAN", "starting_structure": "a calculated one from the Materials Project"}, "values": {"plasma_frequency_eV": 2.72, "rms_fermi_velocity_1e5_m_per_s": 4.72, "resistivity_times_mean_free_path_1e-16_ohm_m2": 34.1, "lowest_plasma_frequency_eV": 2.63, "highest_plasma_frequency_eV": 2.77, "resistivity_times_mean_free_path_along_best_axis_1e-16_ohm_m2": 32.0, "resistivity_times_mean_free_path_along_worst_axis_1e-16_ohm_m2": 35.2}, "ground_state": {"method": "r²SCAN", "program": "our DFT code", "energy_above_hull_meV_per_atom": 0, "magnetic_order_without_4f_moments": "none"}, "notes_on_the_results": {"notes": ["The plasma frequency is 2.77 eV in the ab plane and 2.63 along c, with a root mean square of 2.72. On their own k-mesh, these sums have 0.24 states per eV and atom at the Fermi level.", "The resistivity times λ is 35.2 × 10⁻¹⁶ Ω m² in the ab plane and 32.0 along c, with a harmonic mean of 34.1."]}, "run_times": {"this_property": ["Our DFT code, r²SCAN single point with band energies, 7 runs (24 atoms, 5×5×5 k-mesh): from 14 s (bands at 28 k-points) to 50 s (bands at 320 k-points) on 16 vCPUs (AMD EPYC), summing to 3.9 min.", "BoltzTraP2, band interpolation and Boltzmann transport, 4 runs (24 atoms, 7 bands): from 3 s (28 irreducible k-points) to 5 s (270 irreducible k-points) on 4 vCPUs (AMD EPYC), summing to 14 s.", "Together these used 64 vCPU-minutes."]}}